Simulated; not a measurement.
{"formula": "Er2Si2O7", "space_group": "P2_1/c", "property": "band gap under pressure", "method": {"name": "r²SCAN, from cells of slightly less and more volume with the shape and atoms relaxed, at 0 K", "program": "our DFT code", "known_error": "In our tests of r²SCAN on nine mostly stiff crystals without moments, the gap's dE/d ln V was on average 1.0 eV from the measured one and its dE/dP 7 meV per GPa, though a soft crystal's error per GPa can be many times that; none of those tests used our PAW files with 4f in the core."}, "notes": ["With 4f held in the core, the band edges are those of the other electrons, and the real crystal may have a 4f level between them.", "The remaining notes are on the crystal's structure and ground state.", "Er is calculated as trivalent, with its 4f electrons held in the core, so their moment and levels are left out. Its PAW file is pslibrary's, regenerated with an added f projector that was set by agreement with VASP.", "The gap in r²SCAN is usually too narrow, but the 4f levels that are left out, above all Pr's and Tb's, can really lie inside a wide gap, and make the real one narrower still."], "structure": {"cell": {"a": 4.696, "b": 10.723, "c": 5.529, "beta": 96.13}, "sites": [["Er", "4e", 0.3895, 0.1508, 0.5929], ["Si", "4e", 0.1401, 0.6128, 0.3547], ["O", "2a", 0, 0, 0], ["O", "4e", 0.1194, 0.2034, 0.2544], ["O", "4e", 0.2955, 0.5512, 0.1316], ["O", "4e", 0.3778, 0.6836, 0.5405]], "relaxed_in": "r²SCAN", "starting_structure": "a measured one from the Crystallography Open Database"}, "values": {"gap_slope_with_pressure_meV_per_GPa": 29.4, "gap_slope_with_log_volume_eV": -4.43, "least_direct_gap_slope_with_log_volume_eV": -4.48, "hydrostatic_bulk_modulus_GPa": 151}, "ground_state": {"method": "r²SCAN", "program": "our DFT code", "energy_above_hull_meV_per_atom": 0, "band_gap_eV": 5.62, "magnetic_order_without_4f_moments": "none"}, "notes_on_the_results": {"notes": ["With 2% less and more volume (steps of 0.02 in ln V), and the shape and atoms relaxed, the pressure changes by +3.12 and −2.91 GPa, which is a bulk modulus of 151 GPa. Each 1% of volume changes a by 0.39%, b by 0.24% and c by 0.39%, and the angles too.", "The r²SCAN gap changes by +87 meV when squeezed and by −90 meV when stretched, so dE/d ln V is −4.43 eV and dE/dP is 29.4 meV per GPa.", "The least direct gap changes by +88 meV when squeezed and by −91 meV when stretched, so its dE/d ln V is −4.48 eV and its dE/dP is 29.7 meV per GPa."]}, "run_times": {"this_property": ["Our DFT code, r²SCAN relaxation in a fixed cell, 7 runs (22 atoms, 144 k-points): from 13 s (2 steps) to 23 s (4 steps) on 16 vCPUs (AMD EPYC), summing to 2.2 min.", "Our DFT code, r²SCAN single point with band energies, 3 runs (22 atoms, 40 k-points, bands at 46 k-points): 8 to 9 s each on 16 vCPUs (AMD EPYC), summing to 25 s.", "Together these used 42 vCPU-minutes."]}}